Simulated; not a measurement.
{"formula": "AgGa5S8", "space_group": "P-42m", "property": "piezoelectric response", "method": {"name": "r²SCAN, from the Berry phases and stresses of strained cells, the Born charges and the vibrations at Γ, at 0 K", "program": "dft", "known_error": "In our tests of r²SCAN on three crystals like wurtzite, d₃₃ was 2 to 20% from the measured one, and a soft crystal's coefficients, or those whose electrons' and atoms' parts largely cancel, can be much further off."}, "notes": ["The coefficients are the independent ones of one domain, in Voigt's notation, with x along a and y in the plane of a and b. e is for a held strain, and d for a free crystal. Both change sign in the inverted crystal.", "The remaining notes are on the crystal's structure and ground state.", "r²SCAN puts Cu's and Ag's filled d levels too high, so such a compound's gap is typically 0.6 to 1.1 eV too narrow, and can close."], "caution": "Some of these results are doubtful; see the notes after them.", "structure": {"cell": {"a": 5.202, "c": 11.288}, "sites": [["Ag", "1a", 0, 0, 0], ["Ga", "1b", 0.5, 0.5, 0.5], ["Ga", "4m", 0, 0.5, 0.2602], ["S", "4n", 0.2391, 0.2391, 0.3892], ["S", "4n", 0.2624, 0.2624, 0.854]], "relaxed_in": "r²SCAN", "starting_structure": "a calculated one, made by putting other elements into a structure from the Materials Project or the Crystallography Open Database and relaxing it with the learned potential PET-OMat"}, "values": {"largest_longitudinal_e_C_per_m2": 0.14, "largest_longitudinal_d_pC_per_N": 2.6, "largest_shear_d_pC_per_N": 5.6, "size_of_hydrostatic_d_pC_per_N": 0.0, "largest_longitudinal_g_mV_m_per_N": 33.7, "largest_thickness_coupling_k2_percent": 0.3, "largest_shear_thickness_coupling_k2_percent": 0.8, "largest_clamped_film_e31f_C_per_m2": 0.13, "largest_harvesting_figure_GPa": 0.26, "e_C_per_m2": {"e14": -0.12, "e36": -0.14}, "d_pC_per_N": {"d14": -5.6, "d36": -2.6}, "elastic_constants_GPa": {"C11": 74.0, "C12": 47.9, "C13": 28.0, "C33": 56.5, "C44": 21.3, "C66": 51.4}}, "ground_state": {"method": "r²SCAN", "program": "dft", "energy_above_hull_meV_per_atom": 6, "magnetic_order": "none"}, "notes_on_the_results": {"notes": ["The longitudinal e is largest in size along (x, y, z) = (0.58, 0.58, 0.58), at −0.14 C/m². Of that, +0.63 comes from the electrons with the atoms held, and −0.77 from the atoms' shifts.", "A plate's most nearly longitudinal thickness vibration has a coupling k² of up to 0.3%, with the plate's normal along (x, y, z) = (0.51, 0.51, 0.70). Along it, the static permittivity with the cell held is 8.6, and the stiffness against stretching is 78 GPa. A shear thickness vibration's k² is up to 0.8%, with the normal along the lattice's [110]. Its motion is along (x, y, z) = (0.00, 0.00, 1.00), with an e of 0.12 C/m² in size and a stiffness at zero field of 21.3 GPa. The static permittivity along that normal is 9.3.", "In a film that its substrate holds in the plane, the transverse coefficient e₃₁,f, which is the charge on its faces for a stretch in the plane, is up to 0.13 C/m² in size, with the film's normal along c. With that normal, e₃₁,f is −0.13 C/m² for a stretch along (x, y, z) = (0.71, 0.71, 0.00), against +0.13 for one across that. Of the −0.13, +0.47 comes from the electrons with the atoms held, and −0.60 from the atoms' shifts, to which the vibration at 356 cm⁻¹ (61% S and 39% Ga, by kinetic energy) gives −0.32. The harvesting figure e₃₁,f²/ε is up to 0.26 GPa, with the normal along c, where the film's relative permittivity is 7.9.", "In size, the largest longitudinal d is 2.6 pC/N, along (x, y, z) = (0.58, 0.58, 0.58). The largest voltage coefficient g of a plate with electrodes on its faces, which is d over the free crystal's permittivity, both along its normal, is 33.7 mV m/N, along (x, y, z) = (0.57, 0.57, 0.60). The largest shear coefficient of any cut is 5.6 pC/N in size, with the field along a, and the shear in the plane normal to the field. The crystal isn't polar, so an equal pressure on all sides gives no polarisation.", "The electrons' and the atoms' parts largely cancel, so e and the figures that follow from it are rough."]}, "run_times": {"this_property": ["r²SCAN DFPT Γ-point phonons, permittivity and Born charges with their ground state (14 atoms, 75 k-points, further k-points of its own for the field's response): 77 s on 16 vCPUs (AMD EPYC).", "r²SCAN single point with Berry-phase polarisation, 3 runs (14 atoms, 147 k-points): 19 to 30 s each on 4 vCPUs (AMD EPYC), summing to 78 s.", "r²SCAN single point with Berry-phase polarisation, 2 runs (14 atoms, 147 k-points): 10 to 11 s each on 16 vCPUs (AMD EPYC).", "Together these used 31 vCPU-minutes."]}}